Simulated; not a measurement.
{"formula": "Ba2AgSbO6", "space_group": "I4/m", "property": "spin–orbit splittings at the band edges", "method": {"name": "r²SCAN with spin–orbit coupling", "program": "dft", "known_error": "In our tests on 11 semiconductors with no atom heavier than tellurium, r²SCAN's split-off energies were typically 5% under the measured ones (in Carrier and Wei, arXiv:cond-mat/0403409), while its gaps are usually too narrow, and its spin splittings have had only one test against measurement (Sakano et al., arXiv:1205.3005)."}, "notes": ["The bands, and so the gap, were made self-consistent with spin–orbit coupling, with no atom moved.", "The crystal has an inversion, which with time reversal keeps every level twofold, so no band's spins are split.", "Coordinates of k are in the reciprocal axes of the conventional cell.", "The remaining notes are on the crystal's structure and ground state.", "In our tests on oxides and fluorides of Cu or Ag that is beyond divalent, the gap in r²SCAN was typically 45 to 65% narrower than HSE06's, which may itself be too wide."], "structure": {"cell": {"a": 5.629, "c": 9.213}, "sites": [["Ag", "2a", 0, 0, 0], ["Ba", "4d", 0, 0.5, 0.25], ["Sb", "2b", 0, 0, 0.5], ["O", "4e", 0, 0, 0.2896], ["O", "8h", 0.201, 0.2992, 0]], "relaxed_in": "r²SCAN", "starting_structure": "a calculated one from the Alexandria database"}, "values": {"r²SCAN_gap_without_the_coupling_eV": 1.0, "r²SCAN_gap_with_the_coupling_eV": 0.97, "valence_top_at": "zone-boundary point k = (0.5, 0.5, 0)", "conduction_bottom_at": "near k = (0.5, 0.27, 0.5)", "valence_split_off_energy_eV": 0.1, "valence_spin_splitting_meV": 0, "valence_spin_splitting_coefficient_α_eV_Å": 0, "conduction_spin_splitting_meV": 0, "conduction_spin_splitting_coefficient_α_eV_Å": 0}, "ground_state": {"method": "r²SCAN", "program": "dft", "energy_above_hull_meV_per_atom": 28, "magnetic_order": "none"}, "notes_on_the_results": {"notes": ["Without the coupling, the valence edge at the zone-boundary point k = (0, 0, 1) has three levels within 96 meV. With it, the second pair of levels there lies 66 meV lower than the first, and the third 156 meV lower. That fits one threefold level which the crystal field has split, with a split-off energy of 103 meV, though the levels' orbitals weren't examined.", "Without the coupling, the conduction edge isn't a threefold level that lies clear of the other bands, so it gets no split-off energy."]}, "run_times": {"this_property": ["r²SCAN+SOC single point with band energies (10 atoms, 4×4×4 k-mesh, with a search for the band edges over many further k-points): 9 s on 16 vCPUs (AMD EPYC)."]}}